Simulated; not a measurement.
{"formula": "Sr2Ir3Zn9", "space_group": "C2/c", "property": "relaxed structure and formation energy", "method": {"name": "r²SCAN", "program": "dft", "known_error": "On alloys and other crystals with few anions or none in our tests, it missed measured formation enthalpies by 0.05 eV per atom and volumes by 1.5% on average. Its competing phases and elements may have used any of our builds. Put on one zero, their energies agreed within 0.13 meV per atom in nine of ten, but about one magnetic run in fifty ended in another state."}, "notes": ["A learned potential took the relaxation's first steps, and DFT finished it. No distortion of lower symmetry was looked for, except any that an order of spins or orbitals brings, so the crystal may be unstable against one.", "The values with spin–orbit coupling rest on a further run, with no atom moved. All the others leave it out.", "The hull is built from a list of measured and predicted phases of these elements, in the same method. Most of those were relaxed by a learned potential and then loosely by DFT, which in a few left the potential's cell as it was.", "In our tests the cohesive energies of 22 transition metals missed by 0.4 eV per atom on average, and a compound carries its elements' errors in proportion.", "The states at the Fermi level are averaged over about 0.1 eV.", "A label such as Ir1 counts that element's sites, in the structure's order.", "The formation energy is relative to fcc Sr (ferromagnetic in r²SCAN, unlike the real metal; the moments lower that metal by about 8 meV per Sr atom), fcc Ir and hcp Zn.", "Our list of phases has no other structure of this formula, so none was compared."], "structure": {"cell": {"a": 13.426, "b": 7.628, "c": 10.823, "beta": 116.94}, "sites": [["Sr", "8f", 0.174, 0.0887, 0.2454], ["Ir", "4c", 0.25, 0.25, 0], ["Ir", "8f", 0.0854, 0.2395, 0.5013], ["Zn", "4e", 0, 0.3581, 0.25], ["Zn", "8f", 0.0618, 0.0874, 0.9333], ["Zn", "8f", 0.084, 0.4179, 0.0067], ["Zn", "8f", 0.1024, 0.3023, 0.7474], ["Zn", "8f", 0.2255, 0.4185, 0.4448]], "relaxed_in": "r²SCAN", "before_relaxation": {"source": "a calculated one from the Alexandria database", "space_group": "C2/c", "cell": {"a": 13.607, "b": 7.682, "c": 10.929, "beta": 116.7}, "sites": [["Sr", "8f", 0.1733, 0.0849, 0.2455], ["Ir", "4c", 0.25, 0.25, 0], ["Ir", "8f", 0.086, 0.2381, 0.5018], ["Zn", "4e", 0, 0.3573, 0.25], ["Zn", "8f", 0.0617, 0.0891, 0.932], ["Zn", "8f", 0.0874, 0.4178, 0.0165], ["Zn", "8f", 0.1028, 0.3084, 0.747], ["Zn", "8f", 0.2244, 0.4173, 0.4426]]}}, "values": {"formation_energy_eV_per_atom": -0.308, "energy_above_hull_meV_per_atom": 43, "cohesive_energy_eV_per_atom": 3.04, "band_gap_eV": 0.0, "states_at_fermi_level_per_eV_per_atom": 0.43, "unenhanced_sommerfeld_coefficient_mJ_per_K2_per_mol_of_atoms": 1.01, "density_g_per_cm3": 9.01, "volume_Å3_per_atom": 17.64, "magnetic_order": "none", "formation_energy_with_spin_orbit_eV_per_atom": -0.304, "band_gap_with_spin_orbit_eV": 0.0, "states_at_fermi_level_with_spin_orbit_per_eV_per_atom": 0.42, "dimensions_of_bonding": 3, "is_polar": false, "nearest_neighbours_Å": {"Zn–Zn": 2.53, "Ir–Zn": 2.58, "Sr–Zn": 2.99}, "neighbours": {"Sr": "11 Zn at 2.99 to 3.41 Å and 6 Ir at 3.41 to 3.66 Å", "Ir1": "8 Zn (4 at 2.58, 2 at 2.60 and 2 at 2.61 Å) and 4 Sr (2 at 3.47 and 2 at 3.57 Å) [icosahedron]", "Ir2": "8 Zn at 2.58 to 2.65 Å and 3 Sr (1 at 3.41, 1 at 3.44 and 1 at 3.49 Å)", "Zn1 and Zn4": "2 Ir at 2.58 to 2.61 Å, 8 Zn at 2.73 to 3.33 Å and 2 Sr at 3.08 to 3.14 Å", "Zn2 and Zn5": "3 Ir at 2.58 to 2.65 Å, 5 Zn at 2.60 to 2.97 Å and 3 Sr at 2.99 to 3.31 Å", "Zn3": "8 Zn at 2.53 to 3.33 Å, 3 Ir (1 at 2.60, 1 at 2.61 and 1 at 2.62 Å) and 2 Sr at 3.40 and 3.41 Å"}, "lowest_mixture_of_other_formulas": [{"formula": "SrIrZn3", "space_group": "P4/nmm", "share_of_atoms": 0.643, "formation_energy_eV_per_atom": -0.379, "structure_is_from": "OQMD"}, {"formula": "Ir4Zn9", "space_group": "I4/mmm", "share_of_atoms": 0.186, "formation_energy_eV_per_atom": -0.305, "structure_is_from": "our own calculations"}, {"formula": "SrIr2Zn9", "space_group": "I4_1/amd", "share_of_atoms": 0.171, "formation_energy_eV_per_atom": -0.301, "structure_is_from": "Alexandria"}], "energy_above_that_mixture_meV_per_atom": 43}, "notes_on_the_results": {"notes": ["No lower state came from starting with parallel or opposed spins."]}, "run_times": {"relaxation_and_ground_state": ["The learned potential PET-MAD, first guess at the structure, which DFT may not use (28 atoms): 11 s on 4 vCPUs (AMD EPYC).", "r²SCAN single point, 12 runs: from 13 s (28 atoms, 18 k-points, spin-polarised) to 2.1 min (28 atoms, 72 k-points, spin-polarised, light settings) on 16 vCPUs, summing to 10 min.", "r²SCAN relaxation (28 atoms, 100 k-points, 6 steps): 66 s on 16 vCPUs (Intel Xeon).", "r²SCAN single point with band energies (28 atoms, 100 k-points, bands at 158 k-points): 1.9 min on 16 vCPUs (Intel Xeon).", "r²SCAN single point with density of states (28 atoms, 48 k-points, 384-point k-mesh for the density of states): 57 s on 16 vCPUs (Intel Xeon).", "r²SCAN+SOC single point with density of states (28 atoms, 48 k-points, 384-point k-mesh for the density of states): 4.0 min on 16 vCPUs (Intel Xeon).", "Together these used 4.9 vCPU-hours."]}}